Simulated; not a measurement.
{"formula": "CuFeS2", "space_group": "I-42d", "property": "the electronic and static permittivities, Born charges and optical vibrations at Γ", "method": {"name": "the dielectric response, starting from the crystal as relaxed in r²SCAN+D4", "program": "our DFT code", "run_in": "r²SCAN+D4, with PBEsol+U's ε∞", "by_quantity": ["birefringence: PBEsol+U, on the structure from r²SCAN+D4, of the electrons alone, at long wavelengths; in size", "electronic permittivity: PBEsol+U, on the structure from r²SCAN+D4", "refractive index: PBEsol+U, on the structure from r²SCAN+D4, of the electrons alone, at long wavelengths"], "in_general": "Perturbation theory gives the electronic permittivity and, except in most magnets, the Born charges. Where it can't take the ground state's functional, another stands in. Harmonic vibrations give the ions' part. Against measurements, r²SCAN's electronic permittivity was typically 5% off (HSE06's 2%), at worst 31% high or 66% low, and the top frequency 3%. Across 120 crystals, r²SCAN's static permittivity was typically 4% off below 20, and 21% above. Our DFT code gives the electrons' response and force constants. A repeat uses VASP. Our own scripts take slopes where runs give only forces or Berry phases, impose symmetry and sum rules, find the modes, and apply Gonze and Lee's formulas."}, "caution": "Some of these results are doubtful; see the notes after them.", "structure": {"cell": {"a": 5.24, "c": 10.348}, "sites": [["Cu", "4a", 0, 0, 0], ["Fe", "4b", 0, 0, 0.5], ["S", "8d", 0.2545, 0.25, 0.125]], "relaxed_in": "r²SCAN+D4", "starting_structure": "a measured one from the Crystallography Open Database"}, "values": {"electronic_permittivity": "18.03 (in PBEsol+U, on the structure from r²SCAN+D4)", "static_permittivity": 20.9, "refractive_index": "4.246 (in PBEsol+U, on the structure from r²SCAN+D4)", "birefringence": "0.029 (in PBEsol+U, on the structure from r²SCAN+D4)", "lowest_optical_vibration_at_Γ_in_cm⁻¹": "82 (in r²SCAN+D4)", "highest_vibration_at_Γ_without_the_longitudinal_shift_in_cm⁻¹": "368 (in r²SCAN+D4)", "highest_vibration_at_Γ_with_the_longitudinal_shift_in_cm⁻¹": 390}, "notes_on_the_results": {"notes": ["Our DFT code calculated the vibrations at Γ and the Born charges in r²SCAN+D4, from the forces and the Berry phases with atoms moved, for the relaxed crystal, in its magnetic order. Perturbation theory here doesn't take that functional with spin, so the electronic permittivity is PBEsol+U's, on the same structure. HSE06 gave no electronic permittivity. The response to a field didn't converge with the k-points of our usual mesh, and no finer one was run. So PBEsol stood in, with a U of 3.5 eV on Fe. In our tests PBEsol+U's value was 8 to 34% above HSE06's in seven magnets, so it doesn't compare well with another crystal's in HSE06.", "Electronic permittivity ε∞, with the ions held: 18.11 in the plane of a and b and 17.87 along c, with a mean of 18.03. Well below the gap and above the vibrations, the mean gives a refractive index of 4.246, and the birefringence is 0.029, with the lower index for a field along c.", "Born charges in e, as means over directions: Cu +0.62, Fe +3.01, S −1.82 (principal values −3.16, −1.70 and −0.58).", "Static permittivity, with the ions free and the cell held: 20.9 in the plane of a and b and 20.8 along c, with a mean of 20.9. Of the 2.83 that the ions add to the mean, 0.88 comes from the vibration at 330 cm⁻¹ (kinetic energy 62% S and 36% Fe), 0.70 from that at 368 cm⁻¹ (73% S and 27% Fe) and 0.66 from that at 358 cm⁻¹ (69% S and 31% Fe). The lowest vibration that adds 0.1 or more is at 273 cm⁻¹ (74% S and 21% Cu), and adds 0.22. The polar vibrations' mean frequency, weighted by what each adds and taken over inverse squares, is 282 cm⁻¹. That leaves out those under 97 cm⁻¹, which together add only 0.05.", "Optical vibrations at Γ, without the longitudinal shift, in cm⁻¹: 82* (×2), 97*, 99, 109* (×2), 186* (×2), 199, 273*, 276* (×2), 297, 306, 330* (×2), 342, 350, 358* (×2), 368*. Those marked * are infrared-active. The lowest one's kinetic energy is 72% Cu and 20% S, and the highest one's 73% S and 27% Fe. With the field that a long polar wave brings, the highest frequency in any direction is 390 cm⁻¹.", "For comparison, the crystal was relaxed again and calculated wholly in PBEsol, with a U of 3.5 eV on Fe, without dispersion forces. Its volume there is 0.1% larger. That gives a mean electronic permittivity of 18.46 and a static one of 21.1, with the lowest vibration at 80 cm⁻¹."], "on_the_method": {"caveats": ["Our DFT code calculated the vibrations at Γ and the Born charges in r²SCAN+D4, from the forces and the Berry phases with atoms moved, for the relaxed crystal, in its magnetic order. Perturbation theory here doesn't take that functional with spin, so the electronic permittivity is PBEsol+U's, on the same structure. HSE06 gave no electronic permittivity. The response to a field didn't converge with the k-points of our usual mesh, and no finer one was run. So PBEsol stood in, with a U of 3.5 eV on Fe. In our tests PBEsol+U's value was 8 to 34% above HSE06's in seven magnets, so it doesn't compare well with another crystal's in HSE06."]}}, "run_times": {"this_calculation": ["Our DFT code, r²SCAN+D4 finite-difference Γ-point phonons with their ground state (8 atoms, 245 k-points, spin-polarised): 3.1 min on 16 vCPUs (AMD EPYC).", "Our DFT code, r²SCAN+D4 single point with Berry-phase polarisation (8 atoms, 7×7×7 k-mesh, spin-polarised): 58 s on 4 vCPUs (AMD EPYC).", "Our DFT code, r²SCAN+D4 single point with Berry-phase polarisation, 7 runs (8 atoms, 7×7×7 k-mesh, spin-polarised): 27 s to 2.8 min each on 16 vCPUs, summing to 9.1 min.", "Our DFT code, HSE06 single point (8 atoms, 75 k-points, spin-polarised): 1.8 min on 16 vCPUs (AMD EPYC).", "Our DFT code, HSE06 DFPT permittivity and Born charges with their ground state (8 atoms, 75 k-points, spin-polarised): 8.2 min on 32 vCPUs (AMD EPYC).", "Our DFT code, PBEsol+U single point, 4 runs (8 atoms, spin-polarised): from 17 s (75 k-points) to 46 s (256 k-points) on 4 vCPUs, summing to 2.1 min.", "Our DFT code, PBEsol+U single point with band energies, 5 runs (8 atoms, 245 k-points, spin-polarised): from 22 s (bands at 15 k-points) to 49 s (bands at 28 k-points) on 4 vCPUs, summing to 3.0 min.", "Our DFT code, PBEsol+U single point with band energies (8 atoms, 245 k-points, bands at 128 k-points, spin-polarised): 12 s on 16 vCPUs (AMD EPYC).", "Our DFT code, PBEsol+U DFPT permittivity and Born charges with their ground state (8 atoms, 245 k-points, 384-point k-mesh for the field's response in a reduced basis, spin-polarised): 4.3 min on 16 vCPUs (AMD EPYC).", "Our DFT code, PBEsol+U relaxation (8 atoms, 147 k-points, spin-polarised, 5 steps): 89 s on 4 vCPUs (Intel Xeon).", "Our DFT code, PBEsol+U DFPT Γ-point phonons, permittivity and Born charges with their ground state (8 atoms, 245 k-points, 384-point k-mesh for the field's response in a reduced basis, spin-polarised): 6.2 min on 16 vCPUs (AMD EPYC).", "Together these used 11 vCPU-hours."]}}